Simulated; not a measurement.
{"formula": "GaTaO4", "space_group": "C2/m", "property": "Seebeck coefficient against doping and temperature", "of": {"carriers": "electrons"}, "method": {"name": "Boltzmann equation at a constant relaxation time, on r²SCAN's bands with spin–orbit coupling", "program": "The DFT code and BoltzTraP2 26.3.1", "known_error": "In our only tests with gaps over 1 eV in r²SCAN, on three oxides and TiCoSb, whose gaps reach 2.2 eV, it fell short of all 14 measured coefficients, typically by a third."}, "notes": ["BoltzTraP2 interpolated the bands from 420 k-points that symmetry leaves distinct, and misses further points near the edges by about 1 meV.", "Each mass is that of one parabolic band with as many electrons and the same conductivity or Seebeck coefficient.", "While one sign of carrier conducts, the coefficient depends on how the relaxation time changes with energy, and not on its length. The second set of values has scattering in proportion to the density of states, which in doped crystals missed measurements by more, nearly always falling short, and sometimes had the wrong sign.", "Doping only moves the Fermi level in the static crystal's bands, which is crude at 10²¹ per cm³. Phonon drag and polarons are left out, and whether the crystal can be so doped or so heated isn't calculated.", "The remaining notes are on the crystal's structure and ground state.", "In a wide-gap oxide of Ti, V, Nb, Ta, Mo or W, the gap in r²SCAN is typically 0 to 15% below the measured edge of absorption, by our tests."], "caution": "Some of these results are doubtful; see the notes after them.", "structure": {"cell": {"a": 12.488, "b": 3.803, "c": 6.599, "beta": 107.87}, "sites": [["Ga", "4i", 0.1964, 0, 0.3129], ["Ta", "4i", 0.1045, 0, 0.7286], ["O", "4i", 0.0548, 0, 0.3678], ["O", "4i", 0.1382, 0, 0.0154], ["O", "4i", 0.2583, 0, 0.6459], ["O", "4i", 0.3632, 0, 0.2989]], "relaxed_in": "r²SCAN", "starting_structure": "a calculated one from the Open Quantum Materials Database"}, "values": {"net_doping_per_cm3": [1e+18, 1e+19, 1e+20, 1e+21], "seebeck_coefficient_microvolt_per_K": {"300 K": [-670, -472, -274, -94], "600 K": [-745, -547, -349, -161], "900 K": [-783, -584, -386, -190]}, "seebeck_coefficient_with_scattering_by_density_of_states_microvolt_per_K": {"300 K": [-651, -453, -255, -64], "600 K": [-707, -508, -310, -114], "900 K": [-742, -543, -345, -148]}, "seebeck_coefficient_by_axis_microvolt_per_K": {"best conducting": {"300 K": [-674, -475, -278, -100], "600 K": [-751, -553, -355, -166], "900 K": [-787, -589, -390, -194]}, "second": {"300 K": [-653, -455, -256, -57], "600 K": [-703, -504, -305, -108], "900 K": [-740, -542, -343, -148]}, "third": {"300 K": [-797, -599, -406, -241], "600 K": [-878, -680, -479, -260], "900 K": [-873, -675, -475, -265]}}, "conductivity_over_relaxation_time_1e18_per_ohm_m_s": {"300 K": [0.015, 0.15, 1.5, 14], "600 K": [0.013, 0.13, 1.3, 12], "900 K": [0.011, 0.11, 1.1, 11]}, "conductivity_over_relaxation_time_by_axis_1e18_per_ohm_m_s": {"best conducting": {"300 K": [0.036, 0.36, 3.6, 35], "600 K": [0.034, 0.34, 3.4, 32], "900 K": [0.029, 0.29, 2.9, 28]}, "second": {"300 K": [0.0084, 0.084, 0.82, 6.3], "600 K": [0.0059, 0.059, 0.58, 4.5], "900 K": [0.0041, 0.041, 0.4, 3.3]}, "third": {"300 K": [0.00013, 0.0013, 0.014, 0.29], "600 K": [0.00039, 0.0039, 0.04, 0.56], "900 K": [0.00055, 0.0056, 0.056, 0.64]}}, "fermi_level_above_the_conduction_band_bottom_eV": {"300 K": [-0.15, -0.09, -0.02, 0.08], "600 K": [-0.34, -0.22, -0.1, 0.05], "900 K": [-0.55, -0.38, -0.19, 0.0]}, "conductivity_mass_in_electron_masses": {"300 K": [1.9, 1.9, 1.9, 2.1], "600 K": [2.1, 2.1, 2.1, 2.3], "900 K": [2.5, 2.5, 2.5, 2.7]}, "seebeck_mass_in_electron_masses": {"300 K": [3.9, 3.9, 3.8, 3.4], "600 K": [3.5, 3.5, 3.5, 3.4], "900 K": [3.1, 3.1, 3.1, 2.9]}, "highest_power_factor_over_relaxation_time_1e10_W_per_m_K2_s": {"300 K": 15, "600 K": 32, "900 K": 38}, "doping_at_that_power_factor_per_cm3": {"300 K": 4e+20, "600 K": 1e+21, "900 K": 1e+21}, "seebeck_coefficient_at_that_power_factor_microvolt_per_K": {"300 K": -162, "600 K": -161, "900 K": -190}, "gap_of_these_bands_eV": 4.7}, "ground_state": {"method": "r²SCAN", "program": "dft", "energy_above_hull_meV_per_atom": 11, "magnetic_order": "none"}, "notes_on_the_results": {"notes": ["The bands have a gap of 4.70 eV, against a gap of 4.71 eV without spin–orbit coupling.", "Within 0.3 eV of their bottom, the conduction bands have minima at the zone-boundary point k = (1, 0, 0) (one valley), at a point near k = (1, 0.31, −0.5) (2 valleys, 0.13 eV higher) and at a point near k = (0, 0.3, 0.5) (2 valleys, 0.16 eV higher). Here k is in the reciprocal axes of the conventional cell. Valleys with a barrier of under 15 meV between them count as one.", "The values without an axis are for grains of all orientations side by side. In so low a symmetry the axes are the conductivity's principal ones, which are found anew at each doping and temperature. It can conduct under 5% as well along the third as it does at best, so the coefficient there is of little use.", "The highest power factor is sought among the dopings of 10¹⁷ to 10²¹ per cm³ that give the coefficient the carriers' own sign, and leave the Fermi level within 0.5 eV of the gap. At 600 and 900 K it is still rising at one of those limits.", "The remaining notes are on the crystal's structure and ground state.", "The crystal lies 11 meV per atom above another structure of this formula, one built by analogy with a form of InTaO₄, in space group P2/c."]}, "run_times": {"this_property": ["r²SCAN+SOC single point with band energies, 3 runs (12 atoms, 72 k-points): from 10 s (bands at 80 k-points) to 24 s (bands at 300 k-points) on 16 vCPUs, summing to 48 s.", "BoltzTraP2, band interpolation and Boltzmann transport (12 atoms, 12 bands, 420 irreducible k-points): 7 s on 4 vCPUs (AMD EPYC).", "BoltzTraP2, band interpolation and search for valleys (12 atoms, 12 bands, 420 irreducible k-points): 4 s on 4 vCPUs (AMD EPYC).", "Together these used 14 vCPU-minutes."]}}